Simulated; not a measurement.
{"formula": "TbCrTeO6", "space_group": "P-31c", "property": "lattice thermal conductivity", "of": {"temperature_K": 300}, "method": {"name": "the phonons' Boltzmann equation with three-phonon, four-phonon and isotope scattering but none by spins, and wave-like tunnelling between branches, on forces from r²SCAN+U", "program": "Our DFT code, phono3py 4.13 and FourPhonon 1.3, with our own scripts for the force constants", "known_error": "In our test of r²SCAN near 300 K on 44 crystals that are bonded in three dimensions, it lay typically 13% above single crystals' measured values and 50% above polycrystals', and one in ten was off by a factor of 2. None of those was a metal or a magnet, or held hydrogen."}, "notes": ["The conductivity is a mean over directions, for the perfect lattice as it is at 0 K, whether or not that survives to this temperature.", "The force constants were fitted to the forces in 40 randomly displaced supercells, with Born charges found by perturbation theory in our DFT code with PBEsol+U, on the crystal as relaxed in that, with a U of 2.8 eV on Cr.", "The strongest bonds set the cubic forces' share, which says little of a loosely held atom.", "The carriers' medians are weighted by the heat that each mode carries, and that of the free path needn't be the product of the other two. These medians follow whichever modes still carry the heat, so more scattering can raise them.", "Branches are counted from the lowest at each wavevector.", "The phonons' mesh has 405 wavevectors, and a listed mode's share of the heat is that of all its equivalent wavevectors together. The modes nearest Γ also stand for the longer waves that the mesh misses, so their shares, and those of the lowest frequencies, depend on the mesh.", "Tunnelling between branches is in the conductivity, and is left out of the shares of the heat and of the medians.", "The crystal is taken as perfectly ordered, and any mixing of its elements on one kind of site, as in a solid solution, would usually lower the conductivity, and greatly if their masses differ widely.", "The 4f levels of Tb, which scatter phonons and hold heat in a real crystal, are left out.", "The heat capacity and the diffusivity too are the vibrations' alone.", "Wavevectors q are in the reciprocal axes of the conventional cell.", "Our tests of these vibrations against measurement had no crystal with a partly filled 4f shell in the core.", "The values leave out spin–orbit coupling.", "The remaining notes are on the crystal's structure and ground state.", "Tb is calculated as trivalent, with its 4f electrons held in the core, so their moment and levels are left out. Its PAW file is pslibrary's, regenerated with an added f projector that was set by agreement with VASP.", "Tb's filled 4f level can really lie above the anions' bands, and narrow the gap greatly.", "In our tests on oxides, the gap in r²SCAN with a U missed measured ones by 0.5 eV on average, and was about as often too wide as too narrow.", "The ground state's values with spin–orbit coupling are our DFT code's without it, plus the changes that VASP finds in r²SCAN+U, since our DFT code can't add it with our PAW files that hold 4f electrons in the core.", "r²SCAN+U can choose the wrong magnetic order, or give one to a crystal that really has none."], "caution": "The crystal's structure or ground state is in some doubt; see the notes after the results.", "structure": {"cell": {"a": 5.125, "c": 9.782}, "sites": [["Tb", "2b", 0, 0, 0], ["Cr", "2c", "1/3", "2/3", 0.25], ["Te", "2d", "2/3", "1/3", 0.25], ["O", "12i", 0.009, 0.3665, 0.6407]], "relaxed_in": "r²SCAN+U (U = 1 eV on Cr)", "starting_structure": "a calculated one from the Materials Project"}, "values": {"conductivity_W_per_m_K": 11, "conductivity_by_axis_W_per_m_K": {"a": 12, "b": 12, "c": 9.7}, "isotopically_pure_conductivity_W_per_m_K": 11, "conductivity_in_100_nm_grains_W_per_m_K": 7.0, "conductivity_by_axis_within_one_100_nm_grain_W_per_m_K": {"a": 7.5, "b": 7.5, "c": 6.0}, "frequency_below_which_heat_is_carried_in_100_nm_grains_cm-1": {"50%": 91, "90%": 323}, "percent_of_heat_by_the_lowest_three_branches_in_100_nm_grains": 49, "lattice_thermal_diffusivity_mm2_per_s": 4.5, "isochoric_heat_capacity_MJ_per_m3_K": 2.45, "heat_carriers": {"median_free_path_nm": 47, "median_speed_km_per_s": 2.9, "median_lifetime_ps": 15, "percent_of_heat_capacity_that_carries_half_the_heat": 1.4}, "frequency_below_which_heat_is_carried_cm-1": {"50%": 71, "90%": 243}, "percent_of_heat_by_frequency_cm-1": {"0 to 50": 21, "50 to 100": 50, "100 to 150": 12, "150 to 200": 5, "200 to 250": 2, "250 to 300": 2, "300 to 350": 4, "over 350": 3}, "percent_of_heat_by_branch": {"1": 21, "2": 18, "3": 24, "4": 7, "5": 6, "6": 2, "7 to 54": 22}, "modes_that_carry_the_most_heat": [{"branch": 3, "at": "q = (1/9, 0, 0)", "equivalent_wavevectors": 6, "frequency_cm-1": 56, "speed_km_per_s": 6.4, "lifetime_ps": 37, "percent_of_heat": 7.3}, {"branch": 3, "at": "q = (1/9, 0, 1/5)", "equivalent_wavevectors": 12, "frequency_cm-1": 69, "speed_km_per_s": 6.1, "lifetime_ps": 20, "percent_of_heat": 5.8}, {"branch": 1, "at": "q = (1/9, 0, 1/5)", "equivalent_wavevectors": 12, "frequency_cm-1": 34, "speed_km_per_s": 3.1, "lifetime_ps": 67, "percent_of_heat": 5.2}, {"branch": 3, "at": "q = (0, 0, 1/5)", "equivalent_wavevectors": 2, "frequency_cm-1": 38, "speed_km_per_s": 5.5, "lifetime_ps": 100, "percent_of_heat": 4.2}, {"branch": 2, "at": "q = (1/9, 0, 1/5)", "equivalent_wavevectors": 12, "frequency_cm-1": 37, "speed_km_per_s": 3.7, "lifetime_ps": 29, "percent_of_heat": 3.2}, {"branch": 1, "at": "q = (1/9, 0, 0)", "equivalent_wavevectors": 6, "frequency_cm-1": 25, "speed_km_per_s": 2.9, "lifetime_ps": 56, "percent_of_heat": 2.3}, {"branch": 5, "at": "q = (1/9, 0, 2/5)", "equivalent_wavevectors": 12, "frequency_cm-1": 92, "speed_km_per_s": 5.1, "lifetime_ps": 12, "percent_of_heat": 2.0}, {"branch": 2, "at": "q = (1/9, 0, 0)", "equivalent_wavevectors": 6, "frequency_cm-1": 34, "speed_km_per_s": 4.0, "lifetime_ps": 23, "percent_of_heat": 1.8}], "heat_capacity_weighted_anharmonic_linewidth_percent_of_frequency": 0.79, "cubic_forces_at_classical_thermal_displacements_percent_of_harmonic": 13, "four_phonon_percent_of_heat_carrying_phonons_scattering": 4, "tunnelling_percent_of_conductivity": 3}, "ground_state": {"method": "r²SCAN+U", "program": "our DFT code", "energy_above_hull_meV_per_atom": 0, "magnetic_order_without_4f_moments": "antiferromagnetic"}, "notes_on_the_results": {"notes": ["The forces are those of the antiferromagnetic state that was calculated, at 0 K. Its spins then have less symmetry than the crystal, so the fit averages the force constants over their domains, and misses the harmonic forces by 0.9%. Heat that the spins carry is left out, and so is their scattering of phonons. That scattering would lower the lattice's part, above all where the spins are disordered. In our test at 300 K, MnF₂, MnO and MnTe, and NiO and Fe₂O₃ with a U, came out at 0.7 to 1.4 times their measured conductivities, but Cr₂O₃ at 3.4 times.", "The conductivity would be 5% higher without four-phonon scattering, and 1% higher in the relaxation-time approximation.", "Our own correction for the longest sound waves, which phono3py's mesh samples poorly, gives 13% of the conductivity.", "The grains' walls are taken to scatter every phonon. The conductivity in grains includes 0.30 W/(m K) of tunnelling, which was calculated again with the walls' scattering added to the modes' widths. The values by axis within one grain include tunnelling.", "By the fitted force constants, the lowest optical mode at Γ is 106 cm⁻¹, moving the atoms mostly perpendicular to c, with 99% of its kinetic energy on Tb; and the lowest mode of the waves that double the cell, at M, is 52 cm⁻¹, moving the atoms mostly perpendicular to c, with 64% of its kinetic energy on Tb, 19% on Te and 11% on O. A mode can be low because its atoms are heavy, so these shares needn't show which atom is held most loosely.", "A separate calculation of its harmonic spectrum, by frozen waves, found no imaginary mode at its own wavevectors.", "The remaining notes are on the crystal's structure and ground state.", "Learned potentials relaxed some other structures of this formula and put them higher, and DFT didn't calculate them, so one may still be lower."]}, "run_times": {"this_property": ["Drawing of randomly displaced supercells: 3 s on 4 vCPUs (AMD EPYC).", "Our DFT code, r²SCAN+U single point, 44 runs (spin-polarised): from 17 s (180 atoms, 1 k-point) to 1.8 min (180 atoms, 4 k-points) on 16 vCPUs (AMD EPYC), summing to 39 min.", "Our DFT code, PBEsol+U single point (36 atoms, 24 k-points, spin-polarised): 56 s on 4 vCPUs (AMD EPYC).", "Our DFT code, PBEsol+U single point (36 atoms, 90 k-points, spin-polarised): 47 s on 16 vCPUs (AMD EPYC).", "Our DFT code, PBEsol+U relaxation (36 atoms, 24 k-points, spin-polarised, 5 steps): 78 s on 16 vCPUs (AMD EPYC).", "Our DFT code, PBEsol+U single point with band energies, 2 runs (36 atoms, 90 k-points, spin-polarised): 36 s (bands at 47 k-points) and 43 s (bands at 10 k-points) on 16 vCPUs (AMD EPYC).", "Our DFT code, PBEsol+U DFPT permittivity and Born charges with their ground state (36 atoms, 45 k-points, 96-point k-mesh for the field's response in a reduced basis, spin-polarised): 11 min on 16 vCPUs (AMD EPYC).", "phono3py and FourPhonon, phonon Boltzmann transport with three-phonon scattering and randomly sampled four-phonon processes, after a fit of force constants to given forces (18 atoms, 405 three-phonon q-points): 5.5 min on 16 vCPUs (AMD EPYC).", "Together these used 16 vCPU-hours."]}}